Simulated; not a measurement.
{"formula": "Cs2NpI4Cl2", "space_group": "C2/m", "property": "magnetic ground state among collinear orders", "method": {"name": "r²SCAN+U (U = 1 eV on Np)", "program": "dft", "known_error": "Our tests don't give its error for the magnetic order of a compound of Np or Pu, and it can choose the wrong order, or give one to a crystal that really has none."}, "notes": ["The moments are spins alone, and a site's is that within a sphere whose radius is about 0.4 of its atom's shortest bond.", "The values with spin–orbit coupling rest on a further run, with no atom moved and the spins started along c. All the others leave it out. A small change in an actinide's spin doesn't show that the coupling matters little.", "The moments on neptunium are the spins alone, without the orbital moment, which opposes the spin and is usually as large or larger. The real moments on neptunium, and their order, may be quite different, or they may vanish."], "caution": "Some of these results are doubtful; see the notes after them.", "structure": {"cell": {"a": 13.666, "b": 8.477, "c": 6.829, "beta": 98.2}, "sites": [["Cs", "4i", 0.3393, 0, 0.7036], ["Np", "2a", 0, 0, 0], ["I", "8j", 0.101, 0.2538, 0.7907], ["Cl", "4i", 0.1478, 0, 0.281]], "relaxed_in": "r²SCAN+U (U = 1 eV on Np)", "starting_structure": "a calculated one from the Alexandria database"}, "values": {"magnetic_order": "antiferromagnetic", "kind_of_order_is_decided_in_this_method": true, "net_moment_μB_per_formula_unit": 0.0, "site_moments_μB": {"Np": [2.94, -2.94], "I": [0.03, -0.03]}, "with_spin_orbit": {"sizes_of_spin_moments_μB": {"Np": 2.79}}, "without_it_on_the_same_k_points": {"sizes_of_spin_moments_μB": {"Np": 2.94}}, "list_of_orders": [{"order": "the ground state's order (spins opposed in all of the Np–Np pairs at 6.83 Å and half at 8.04 Å)", "energy_meV_per_magnetic_atom": -0.9}, {"order": "spins opposed in none of the Np–Np pairs at 6.83 Å and half at 8.04 Å", "energy_meV_per_magnetic_atom": -0.8}, {"order": "spins opposed in all of the Np–Np pairs at 6.83 Å and all at 8.04 Å", "energy_meV_per_magnetic_atom": -0.3}, {"order": "spins opposed in none of the Np–Np pairs at 6.83 Å and all at 8.04 Å", "energy_meV_per_magnetic_atom": -0.2}, {"order": "parallel spins", "energy_meV_per_magnetic_atom": 0}]}, "ground_state": {"method": "r²SCAN+U", "program": "dft", "energy_above_hull_meV_per_atom": 23}, "notes_on_the_results": {"notes": ["By their coarse meshes of k-points, the list's energies can be several meV off.", "The lowest orders that were compared lie within 1 meV per magnetic atom of each other, so in this method the crystal would order only below about 10 K, if at all, unless other pairs of spins couple more strongly.", "Spins are opposed in all of the Np–Np pairs at 6.83 Å and in half at 8.04 Å. The spins form alternating (1 1 −1) layers, 5.1 Å apart. With its spins parallel, the net moment is 3.00 μB per formula unit, which counts the spin outside the spheres too.", "This is the lowest state found from seven collinear starts. The list's distances and energies, per Np, are from rougher runs with fewer k-points, on the structure relaxed from parallel spins. With the full k-points, and relaxed only where that promised a gain, this state lies 0.9 meV per Np below parallel spins. Relaxing this order promised next to no gain, so its structure is the one to which the parallel start relaxed. The list leaves out further states, from −0.2 up.", "The electrons with a U may settle in several states, and this is the lowest that a search found in this cell. A run that starts from free atoms' orbitals, with high parallel spins, ends instead in another insulating state. That lies 19 meV per atom above the lowest state that a search of the orbitals finds, with both on a starting guess that a learned potential had relaxed and DFT hadn't."]}}